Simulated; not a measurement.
{"formula": "CaMnSe2", "space_group": "P-3m1", "property": "magnetocrystalline anisotropy and orbital moments", "method": {"name": "r²SCAN with spin–orbit coupling, in the projected form, by second variation", "program": "dft", "known_error": "On insulators with first-row d³ or high-spin d⁵ ions in our tests, it missed the measured anisotropy by up to 0.35 meV per magnetic atom. On eight of those in the DFT code, second variation missed by up to 0.13 meV, which was half of that crystal's measured value, and gave the wrong sign for one with a tiny anisotropy. r²SCAN has no unique form for spins that can tilt. On 60 random magnets with small cells, in the DFT code but with older PAW data and coarser k-meshes, the spin–orbit part in its multicollinear form, which we trust less, differed from the projected form's by a median of 21%, and had the other sign for 6. In the projected form, second variation came within 10% of self-consistent runs for 56 of the 58 of those that had both."}, "notes": ["These values belong to the calculated collinear order, which may well not be the real one, and another order would have others.", "The anisotropy is for 0 K, and includes the dipolar energy. We haven't tested the orbital moments against measurements.", "The remaining notes are on the crystal's structure and ground state.", "r²SCAN can choose the wrong magnetic order, or give one to a crystal that really has none."], "caution": "The crystal's structure or ground state is in some doubt; see the notes after the results.", "structure": {"cell": {"a": 3.976, "c": 6.758}, "sites": [["Ca", "1a", 0, 0, 0], ["Mn", "1b", 0, 0, 0.5], ["Se", "2d", "1/3", "2/3", 0.2729]], "relaxed_in": "r²SCAN", "starting_structure": "a calculated one from the Alexandria database"}, "values": {"anisotropy_constant_MJ_per_m3": 0.033, "anisotropy_energy_meV_per_magnetic_atom": 0.019, "easy_axis": "[0.50 1 0.19]", "hard_axis": "a", "direction_is_clear_of_the_known_error": false, "orbital_moments_μB": {"spins along [0.50 1 0.19]": {"Mn": 0.012}, "spins along [−0.36 −0.72 1]": {"Mn": 0.012}}}, "ground_state": {"method": "r²SCAN", "program": "dft", "energy_above_hull_meV_per_atom": 86, "magnetic_order": "antiferromagnetic"}, "notes_on_the_results": {"notes": ["In the calculated order, spins are opposed in 2/3 of the Mn–Mn pairs at 3.98 Å. The real crystal's pattern can be another.", "Spin–orbit coupling is added to the collinear state by second variation. In r²SCAN the spin moments within atomic spheres are Mn ±4.47 μB. Without spin–orbit coupling, and on a rough k-mesh, the gap is about 1.8 eV.", "The easiest direction comes out as [0.50 1 0.19]. Spins along [−0.36 −0.72 1] cost 0.0188 meV per magnetic atom more, and along a, the hardest, 0.0482. The barrier between the first two is K = 0.0325 MJ/m³, to within about 0.0002 from the k-points and their smearing. K is less than semilocal functionals usually miss by in an insulator, so which direction is easier isn't settled. The order has less symmetry than the crystal, and this is for the domain whose spins are reversed by the shortest step along [110] and kept by that along a.", "In meV per magnetic atom, the energy along [−0.36 −0.72 1] less that along [0.50 1 0.19] is made of +0.0157 from spin–orbit coupling in second variation and +0.0030 from the dipolar fields between the atoms (without a sample's shape). Half the change in each element's spin–orbit energy is Ca −0.0003, Mn +0.0076, Se +0.0083. That splits what two elements cause together equally between them, and would add up to the first part if second order were exact.", "Orbital moments are means over a site's atoms, projected on orthogonalised (Löwdin) atomic orbitals, in second variation, and positive where parallel to the atom's spin.", "The dipolar part is summed over the spin density of the run without spin–orbit coupling. It leaves out each atom's field on itself, taking an atom to be all the points that lie nearest to it. With touching spheres as the atoms, it would be +0.0029 meV per magnetic atom, in place of +0.0030.", "In its projected form, r²SCAN sees the spin density only along the direction that is being tested, so a tilt of the spins away from that direction has no exchange field.", "The finest k-mesh has 288 points, with a smearing of 0.05 eV. The directions are compared by their free energies at that smearing. The PAW data and the cutoff, of 528 eV, are the defaults of the DFT code.", "The remaining notes are on the crystal's structure and ground state.", "Another structure of this formula, one from the Materials Project in space group R-3m, lies 27 meV per atom below the crystal.", "A non-collinear magnetic order, of which none was calculated, is likely to be lower.", "Without a U, the gap in r²SCAN of a compound with moments on an open d shell can be several times too narrow."]}, "run_times": {"this_property": ["r²SCAN single point (16 atoms, 36 k-points, spin-polarised): 12 s on 4 vCPUs (Intel Xeon).", "NumPy and SciPy, dipolar sum over the spin density: 6 s on 4 vCPUs (Intel Xeon).", "r²SCAN single point with force-theorem magnetic anisotropy, continued from the converged state, 2 runs (16 atoms, 36 k-points, spin-polarised): 52 s and 3.1 min (288-point k-mesh for the non-self-consistent bands) on 4 vCPUs (Intel Xeon).", "Together these used 17 vCPU-minutes."]}}